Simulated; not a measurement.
{"formula": "Cr2MnPt9", "space_group": "P4/mmm", "property": "orbital make-up of the electronic states", "method": {"name": "r²SCAN, with Löwdin's projections of the states", "program": "our DFT code", "known_error": "In our tests on 61 crystals, our DFT code and VASP agreed within 0.05 eV on a centre and 1 point on a share nine times in ten, but another choice of orbitals often changes a share by 10 to 60% of itself, and typically moves a centre by 0.1 eV, or by 0.3 for an early metal's d and 0.7 for a metal's p."}, "notes": ["Our DFT code projects the states on free atoms' orbitals, made orthogonal by Löwdin's method, and our own script averages over energy, so counts and shares are approximate.", "A shell's centre is the mean energy of the middle 80% of its filled states, over all its element's atoms, and its marks are the means around their 10% and 90% points. Its count includes its share of the bonds, so a formally empty shell has one too.", "Energies are from the Fermi level, and states are counted down to −12 eV, or −17 for Cr 3d. A shell may have gaps between its marks, so its centre is a mean and needn't be a level. Weight in a distant band can pull a mark far out, and the centre too.", "Densities of states are of both spins, and are converged to about 5%, except beside narrow peaks and in dips. Those at the Fermi level are averaged over about 0.1 eV, so beside a steep edge they take in its tail.", "The rest of the states lies in shells that aren't named, such as most elements' outer s, or in no orbital, as between the atoms. Most metals' empty p shells aren't projected on, so their neighbours' counts and shares take in part of that weight.", "These states are calculated without spin–orbit coupling, which would split Pt 5d.", "The remaining notes are on the crystal's structure and ground state.", "A non-collinear magnetic order, of which none was calculated, may be lower.", "r²SCAN can give a metal moments that are too large, or that the real one lacks, and can choose the wrong order."], "caution": "The crystal's structure or ground state is in some doubt; see the notes after the results.", "structure": {"cell": {"a": 3.906, "c": 11.698}, "sites": [["Cr", "2g", 0, 0, 0.3342], ["Mn", "1a", 0, 0, 0], ["Pt", "1c", 0.5, 0.5, 0], ["Pt", "2e", 0, 0.5, 0.5], ["Pt", "2h", 0.5, 0.5, 0.3337], ["Pt", "4i", 0, 0.5, 0.1679]], "relaxed_in": "r²SCAN", "starting_structure": "a calculated one from the Alexandria database"}, "values": {"filled_shells": {"Cr 3d": {"electrons_per_atom": 4.9, "centre_eV": -2.06, "lower_mark_eV": -5.3, "upper_mark_eV": -0.3}, "Mn 3d": {"electrons_per_atom": 5.5, "centre_eV": -2.92, "lower_mark_eV": -5.3, "upper_mark_eV": -1.0}, "Pt 5d": {"electrons_per_atom": 9.0, "centre_eV": -3.6, "lower_mark_eV": -6.0, "upper_mark_eV": -1.0}}, "states_at_the_fermi_level_per_eV_per_atom": 0.95, "mean_states_per_eV_per_atom_in_ranges_from_the_fermi_level": {"−1.5 to 0 eV": 1.05, "−0.3 to 0 eV": 1.08, "0 to 0.3 eV": 0.88, "0 to 1.5 eV": 0.46}, "shares_at_the_fermi_level_percent": {"Pt 5d": 72, "Cr 3d": 20, "Mn 3d": 2, "the rest": 6}, "states_at_the_fermi_level_per_eV_per_atom_of_its_element": {"Cr 3d": 1.13, "Mn 3d": 0.18, "Pt 5d": 0.92}}, "ground_state": {"method": "r²SCAN", "program": "our DFT code", "energy_above_hull_meV_per_atom": 0, "magnetic_order": "antiferromagnetic"}, "notes_on_the_results": {"notes": ["Within 1.5 eV of the Fermi level the density of states, per eV and atom and averaged over about 0.1 eV, is highest (1.20) at −1.35 eV. Within 1.5 eV of the Fermi level it is lowest (0.14) at the upper end of that range.", "The remaining notes are on the crystal's structure and ground state.", "In its magnetic order, a distortion strains the crystal by up to 0.2% and shifts atoms by up to 0.03 Å, which is averaged out in the structure that is given."]}, "run_times": {"this_property": ["Our DFT code, r²SCAN single point with density of states (48 atoms, 81 k-points, 510-point k-mesh for the density of states, spin-polarised): 17 min on 16 vCPUs (AMD EPYC)."]}}